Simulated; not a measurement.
{"formula": "YCd4O(BO3)3", "space_group": "Cm", "property": "an insulator's quasiparticle gap, as photoemission measures it", "method": {"name": "G₀W₀, starting from the crystal as relaxed in r²SCAN", "program": "dft", "settings": {"start": "PBE"}, "as_run": ["G₀W₀ from PBE, by the DFT code, on the structure that r²SCAN relaxed in the DFT code, with the screening's full dependence on frequency and without spin–orbit coupling or phonons."], "by_quantity": ["band gap, least direct gap: G₀W₀ from PBE"], "in_general": "One step of many-body perturbation theory corrects a starting functional's band edges for screened exchange and correlation. Excitons, phonons and spin–orbit coupling, which usually lower absorption edges, are left out. Started from r²SCAN it averaged 0.1 eV above 24 simple solids' measured gaps, and started from HSE06 0.3, scattering by 0.2. From r²SCAN, shallow filled d levels left gaps too narrow, by 1.4 eV in CuCl and 0.5 in ZnO, probably partly because our basis is incomplete. The DFT code calculates the quasiparticle levels. Our own scripts extrapolate them in plane waves and k-points, interpolate the corrections onto the crystal's denser bands, and for heavy atoms may estimate spin–orbit coupling from its effect in r²SCAN.", "caveats": ["One step of GW depends on its start. From PBE it usually leaves gaps too narrow, most with shallow filled d levels, or where it more than doubles PBE's gap."]}, "notes": ["G₀W₀ from PBE, by the DFT code, on the structure that r²SCAN relaxed in the DFT code, with the screening's full dependence on frequency and without spin–orbit coupling or phonons."], "structure": {"cell": {"a": 7.924, "b": 15.726, "c": 3.491, "beta": 99.99}, "sites": [["Y", "2a", 0.0006, 0, -0.0041], ["Cd", "4b", 0.1401, 0.3882, 0.3351], ["Cd", "4b", 0.2615, 0.184, 0.6337], ["B", "2a", 0.3693, 0, 0.7062], ["B", "4b", 0.4513, 0.3039, 0.0868], ["O", "2a", 0.195, 0, 0.5832], ["O", "2a", 0.8236, 0, 0.4231], ["O", "4b", 0.0879, 0.1417, 0.0681], ["O", "4b", 0.2901, 0.324, 0.8919], ["O", "4b", 0.4556, 0.0763, 0.7671], ["O", "4b", 0.476, 0.2323, 0.3129]], "relaxed_in": "r²SCAN", "starting_structure": "a measured one from the Crystallography Open Database"}, "values": {"band_gap_by_G₀W₀_from_PBE_in_eV": 4.0, "least_direct_gap_by_G₀W₀_from_PBE_in_eV": 4.14, "excess_of_the_least_direct_gap_over_the_band_gap_by_G₀W₀_from_PBE_in_eV": 0.14}, "notes_on_the_results": {"notes": ["Band gap by G₀W₀: 4.00 eV, indirect, from the zone-boundary point k = (0, 1, 0) to Γ. The least direct gap is 4.14 eV, at Γ. Here k is in the reciprocal axes of the conventional cell.", "In PBE, G₀W₀'s two edge states lie 2.14 eV apart. With bare exact exchange in place of PBE's exchange and correlation they would lie 11.7 eV apart, so screening takes back 7.7 eV. The quasiparticles' weights Z are 0.77 at the top and 0.83 at the bottom.", "Convergence: 32 k-points, with the screening and the empty bands cut off at 100 eV, give an unconverged 3.55 eV. Extrapolating the mesh, from 16 and 32 points, changes that by −0.01 eV. Extrapolating the basis, by runs with harder PAW files and cutoffs of up to 260 eV on a coarser mesh, and by a remainder that is fitted to higher cutoffs in small cells, changes it by +0.45 eV. The numerical error is about ±0.08 eV, mostly from the basis."], "on_the_method": {"caveats": ["The numerical error is about ±0.08 eV, mostly from the basis."], "uncertainty_of_the_calculation": {"band gap": "0.08 eV"}}}, "run_times": {"this_calculation": ["G₀W₀@PBE quasiparticle energies with their ground state, 4 runs (18 atoms): from 57 s (3 k-points, 566 bands, 100 eV screening cutoff) to 7.2 min (16 k-points, 566 bands, 100 eV screening cutoff) on 4 vCPUs (Intel Xeon), summing to 13 min.", "G₀W₀@PBE quasiparticle energies with their ground state, 2 runs (18 atoms): 6.7 min (3 k-points, 2,119 bands, 260 eV screening cutoff) and 15 min (32 k-points, 566 bands, 100 eV screening cutoff) on 16 vCPUs.", "r²SCAN single point with band energies, 2 runs (18 atoms, 48 k-points): 18 s (bands at 10 k-points) and 19 s (bands at 1 k-point) on 4 vCPUs (Intel Xeon).", "r²SCAN+SOC single point with band energies (18 atoms, 48 k-points, with a search for the band edges over many further k-points): 38 s on 16 vCPUs (Intel Xeon).", "Together these used 6.9 vCPU-hours."]}}